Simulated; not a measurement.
{"formula": "K5CuO2(CO3)", "space_group": "Aem2", "property": "refractive index and optical absorption", "method": {"name": "r²SCAN by independent particles, moved to HSE06's gap, without excitons, local fields, phonons or spin–orbit coupling", "program": "dft", "known_error": "In our tests on 54 crystals with direct gaps over 1.2 eV, it missed the refractive index measured below the gap by 3% on average, while Abbe numbers were about a quarter too high, and absorption near the edge was often only half the measured."}, "notes": ["The onsets share the error of HSE06's gap. In our tests on 80 compounds of Cu or Ag, HSE06 missed the measured gap by 0.35 eV on average, and was usually too narrow.", "The remaining notes are on the crystal's structure and ground state.", "r²SCAN binds monovalent Cu in oxides too weakly against divalent Cu and the metal, by about 0.1 eV for each Cu atom in our test against measurement. So it makes Cu₂O unstable against CuO and Cu, though the real one is stable.", "r²SCAN puts Cu's and Ag's filled d levels too high, so such a compound's gap is typically 0.8 to 1.5 eV too narrow, and can close."], "structure": {"cell": {"a": 8.848, "b": 10.605, "c": 10.351}, "sites": [["K", "4a", 0, 0, 0], ["K", "4c", 0.2674, 0.25, 0.0587], ["K", "4c", 0.2819, 0.25, 0.4328], ["K", "8d", 0.247, 0.0497, 0.7587], ["Cu", "4b", 0.5, 0, 0.0079], ["C", "4c", 0.0121, 0.25, 0.2757], ["O", "4c", 0.0877, 0.25, 0.8669], ["O", "8d", 0.0631, 0.1445, 0.2319], ["O", "8d", 0.2994, 0.0153, 0.5073]], "relaxed_in": "r²SCAN", "starting_structure": "a calculated one from the Alexandria database"}, "values": {"refractive_index_at_long_wavelengths": 1.62, "electronic_permittivity": 2.62, "refractive_index_at_589_nm": 1.67, "refractive_index_at_589_nm_by_polarisation": {"along a": 1.67, "along b": 1.68, "along c": 1.65}, "birefringence_at_long_wavelengths": 0.023, "birefringence_at_589_nm": 0.025, "abbe_number": null, "onset_of_direct_absorption_at_1_per_μm_eV": 2.98, "onset_above_band_gap_eV": 0.35, "onset_of_direct_absorption_at_10_per_μm_eV": 4.2, "direct_absorption_at_589_nm_per_μm": 0, "efficiency_of_an_ideal_solar_cell_0.5_μm_thick_by_direct_absorption_percent": 3.6}, "ground_state": {"method": "r²SCAN", "program": "dft", "energy_above_hull_meV_per_atom": 18, "magnetic_order": "none"}, "notes_on_the_results": {"notes": ["Every transition is moved up by 1.20 eV, which makes the least direct gap 2.69 eV, as in HSE06. The band gap in HSE06 is 2.63 eV, and without phonons nothing is absorbed between the two.", "The transition across r²SCAN's least direct gap, at Γ, is forbidden or nearly so: its Kane energy 2|p|²/m is under 0.01 eV. The first transition at that point whose mean Kane energy is 1 eV or more lies 2.60 eV higher.", "Some polarisation reaches 1 per μm at 2.96 eV, and at 3.07 eV all of them do, a spread of 0.11 eV. By axis, it is first reached at 2.96 eV along a, 3.02 eV along b and 3.07 eV along c.", "Up to 10 eV, the mean ε₂, smoothed by 0.1 eV, has 5 peaks, of which the lowest in energy and the most prominent are 0.31 at 3.1 eV, 3.2 at 4.4 eV, 1.3 at 6.5 eV and 2.6 at 9.0 eV.", "The mean index rises by 0.0453 from 656 to 486 nm, for an Abbe number of 14.7, which doesn't count, since the crystal absorbs at or near those wavelengths.", "Sunlight (AM1.5G) offers 4.7 mA/cm² above the band gap of 2.63 eV, of which a film 500 nm thick on a mirror, with no reflection at its front, absorbs 1.7 by direct transitions. With only the radiative loss of a perfect absorber with that gap, a film's efficiency would be 3.6%."]}, "run_times": {"this_property": ["HSE06 single point (24 atoms, 32 k-points): 41 s on 32 vCPUs (Intel Xeon).", "r²SCAN single point with independent-particle optics (24 atoms, 32 k-points, 191 bands, k·p interpolation between the k-points): 1.7 min on 4 vCPUs (Intel Xeon).", "r²SCAN single point with independent-particle optics (24 atoms, 32 k-points, 1 k-point for the optics, 34 empty bands): 53 s on 4 vCPUs (Intel Xeon).", "Together these used 32 vCPU-minutes."]}}